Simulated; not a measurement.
{"formula": "Sn3(BF4)F5", "space_group": "P2_1/c", "property": "refractive index and optical absorption", "method": {"name": "r²SCAN+rVV10 by independent particles, moved to HSE06's gap, without excitons, local fields, phonons or spin–orbit coupling", "program": "dft", "known_error": "In our tests on 54 crystals with direct gaps over 1.2 eV, it missed the refractive index measured below the gap by 3% on average, while Abbe numbers were about a quarter too high, and absorption near the edge was often only half the measured."}, "notes": ["Local fields would lower the index and the absorption most for light polarised perpendicular to its layers. In our tests on four layered semiconductors, that index less the one within the layers was 0.2 to 0.6 too high, so a large birefringence may be half the real one, and a small one many times too small or of the wrong sign.", "The onsets rest on HSE06's gap, which is too narrow in such halides, and leave out excitons, which lower a real edge and so take back part of that error. In our tests on five, that gap lay from 1.5 eV under the measured edge of absorption to 0.3 above it.", "Coordinates of k are in the reciprocal axes of the conventional cell.", "The remaining notes are on the crystal's structure and ground state.", "The gap of a halide in r²SCAN+rVV10 is typically 25 to 35% too narrow, by our tests."], "caution": "The crystal's structure or ground state is in some doubt; see the notes after the results.", "values": {"refractive_index_at_long_wavelengths": 1.72, "electronic_permittivity": 2.94, "refractive_index_at_589_nm": 1.75, "refractive_index_at_589_nm_by_polarisation": {"along b": 1.74, "at 10° from a": 1.75, "at 18° from c": 1.76}, "birefringence_at_long_wavelengths": 0.019, "birefringence_at_589_nm": 0.022, "abbe_number": 29, "onset_of_direct_absorption_at_1_per_μm_eV": 5.47, "onset_above_band_gap_eV": 0.07, "onset_of_direct_absorption_at_10_per_μm_eV": 5.56, "direct_absorption_at_589_nm_per_μm": 0, "efficiency_of_an_ideal_solar_cell_0.5_μm_thick_by_direct_absorption_percent": 0.0}, "structure": {"cell": {"a": 9.929, "b": 7.467, "c": 10.668, "beta": 98.03}, "sites": [["Sn", "4e", 0.0555, 0.1576, 0.1805], ["Sn", "4e", 0.2132, 0.6371, 0.0604], ["Sn", "4e", 0.3228, 0.1094, 0.9415], ["B", "4e", 0.4154, 0.5936, 0.8038], ["F", "4e", 0.0489, 0.6115, 0.9066], ["F", "4e", 0.0699, 0.7317, 0.1732], ["F", "4e", 0.18, 0.1249, 0.773], ["F", "4e", 0.1708, 0.5895, 0.4753], ["F", "4e", 0.1872, 0.2742, 0.0176], ["F", "4e", 0.3888, 0.0556, 0.3769], ["F", "4e", 0.3606, 0.5604, 0.6766], ["F", "4e", 0.3479, 0.7434, 0.8458], ["F", "4e", 0.4467, 0.1272, 0.6868]], "relaxed_in": "r²SCAN+rVV10", "starting_structure": "a measured one from the Crystallography Open Database"}, "ground_state": {"method": "r²SCAN+rVV10", "program": "dft", "energy_above_hull_meV_per_atom": 0, "magnetic_order": "none"}, "notes_on_the_results": {"notes": ["Every transition is moved up by 0.75 eV, which makes the least direct gap 5.44 eV, as in HSE06. The band gap in HSE06 is 5.40 eV, and without phonons nothing is absorbed between the two.", "The transition across r²SCAN+rVV10's least direct gap, at the zone-boundary point k = (0.5, 0, 0), is forbidden or nearly so: its Kane energy 2|p|²/m is under 0.01 eV. The first transition at that point whose mean Kane energy is 1 eV or more lies 0.31 eV higher.", "Some polarisation reaches 1 per μm at 5.46 eV, and at 5.54 eV all of them do, a spread of 0.09 eV. The first polarisation lies perpendicular to the bc plane and the last at 5° from c, 87° apart.", "Up to 12 eV, the mean ε₂, smoothed, has peaks of 5.3 at 6.2 eV and 2.8 at 9.0 eV.", "The remaining notes are on the crystal's structure and ground state.", "The crystal's relaxation moved far from the starting structure.", "Its volume ends 7% smaller and its cell's a ends 8% shorter than in the measured structure from which it began. The calculation leaves out thermal and zero-point expansion."]}, "run_times": {"this_property": ["HSE06 single point with band energies (52 atoms, 8 k-points, bands at 7 k-points): 83 s on 32 vCPUs (AMD EPYC).", "r²SCAN+rVV10 single point with independent-particle optics, 2 runs (52 atoms, 24 k-points): 40 s (1 k-point for the optics, 101 empty bands) and 15 min (163 empty bands) on 16 vCPUs (AMD EPYC).", "Together these used 5.0 vCPU-hours."]}}